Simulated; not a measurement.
{"formula": "V3PtC", "space_group": "Imma", "property": "electric field gradients and quadrupole couplings", "method": {"name": "r²SCAN", "program": "our DFT code", "known_error": "In our tests on 74 crystals, none a known magnet or with a U, 83 quadrupole couplings lay typically 10% from the measured ones, but small ones can be far off, and in four salts with nearly degenerate d orbitals Fe's Mössbauer splittings were mostly 1.6 to 3 times too large."}, "notes": ["The gradients are for atoms at rest. Vzz is the tensor's principal value of largest size. A coupling is the size of eQVzz/h, for the isotope's tabulated quadrupole moment Q (Stone, IAEA, INDC(NDS)-0833, 2021). A site's number counts its element's sites in the structure's order. The gradients are calculated with harder PAW data than usual, which can change the gradients at elements other than Pt by about a tenth.", "Spin–orbit coupling is left out, which can move the gradients at and beside Pt. In our tests it moved some heavy elements' by next to nothing, and Bi's in Bi₂Se₃ by over half.", "The gradient at Pt is what is left of large parts that cancel. In our repeats of gradients over 0.3 × 10²¹ V/m² that passed our other checks, our DFT code's and VASP's sizes differed by over a quarter at 3 of 36 sites of Pd and 12 of 55 of Pt.", "The remaining notes are on the crystal's structure and ground state.", "r²SCAN can give a metal moments that are too large, or that the real one lacks, and can choose the wrong order."], "caution": "Some of these results are doubtful; see the notes after them.", "values": {"sites": {"V1": {"Vzz_1e21_V_per_m2": -9.54, "asymmetry": 0.04, "isotope": "51V", "quadrupole_coupling_size_MHz": 12.0, "highest_NQR_line_MHz": 2.57}, "V2": {"Vzz_1e21_V_per_m2": -9.54, "asymmetry": 0.04, "isotope": "51V", "quadrupole_coupling_size_MHz": 12.0, "highest_NQR_line_MHz": 2.57}, "C": {"Vzz_1e21_V_per_m2": 0.06, "asymmetry": 0.05}}}, "structure": {"cell": {"a": 5.625, "b": 7.925, "c": 5.584}, "sites": [["V", "4e", 0, 0.25, 0.0029], ["V", "8g", 0.25, 0.4995, 0.25], ["Pt", "4e", 0, 0.25, 0.503], ["C", "4a", 0, 0, 0]], "relaxed_in": "r²SCAN", "starting_structure": "a calculated one from the Open Quantum Materials Database"}, "ground_state": {"method": "r²SCAN", "program": "our DFT code", "energy_above_hull_meV_per_atom": 65, "magnetic_order": "antiferromagnetic"}, "notes_on_the_results": {"notes": ["By Löwdin's projections, Pt's d orbitals hold 8.89 electrons, and dxy + dx²−y² − (dxz + dyz)/2 − dz² is −0.01, with z along the axis of Vzz. These counts move charge from anions to cations, so they compare only between sites with like neighbours, and to about 0.03 electron. A positive imbalance makes Vzz more positive, but uneven p orbitals, which aren't counted, often outweigh it.", "At V1, V2 and C, a coarser mesh of k-points may change the gradient by up to a quarter, or by 0.04 × 10²¹ V/m² where it is small.", "The gradients are those of the magnetic state, whose order, uneven filling of the orbitals or slight distortion can give a site a gradient or an asymmetry that the structure's symmetry forbids. Where it makes a site's atoms differ, the largest is given. Vzz runs from −0.01 to +0.06 at C. An NQR line leaves out the hyperfine field of that order, which would split it.", "The remaining notes are on the crystal's structure and ground state.", "The crystal's structure is within 0.1 Å of space group Pm-3m.", "In its magnetic order, a distortion strains the crystal by up to 0.5% and shifts atoms by up to 0.01 Å, which is averaged out in the structure that is given."]}, "run_times": {"this_property": ["Our DFT code, r²SCAN single point with electric field gradients, 2 runs (20 atoms, spin-polarised, 800 eV cutoff): 2.3 min (375 k-points) and 3.6 min (768 k-points) on 16 vCPUs (Intel Xeon).", "Our DFT code, r²SCAN single point (20 atoms, 375 k-points, spin-polarised): 3.0 min on 16 vCPUs (Intel Xeon).", "Together these used 2.4 vCPU-hours."]}}